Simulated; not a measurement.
{"formula": "K5Hf2F13", "space_group": "C2/m", "property": "lattice thermal conductivity", "of": {"temperature_K": 300}, "method": {"name": "the phonons' Boltzmann equation with three-phonon, four-phonon and isotope scattering, and wave-like tunnelling between branches, on forces from r²SCAN", "program": "The DFT code, phono3py 4.13 and FourPhonon 1.3, with our own scripts for the force constants", "known_error": "In our test of r²SCAN near 300 K on 7 crystals with such strongly damped phonons, it was typically a factor of 1.4 from the measured value, and mostly too low."}, "notes": ["The crystal is taken as perfectly ordered, and any mixing of its elements on one kind of site, as in a solid solution, would usually lower the conductivity, and greatly if their masses differ widely.", "The conductivity is a mean over directions, for the perfect lattice as it is at 0 K, whether or not that survives to this temperature.", "The force constants were fitted to the forces in 70 randomly displaced supercells, with Born charges found by perturbation theory with r²SCAN.", "The strongest bonds set the cubic forces' share, which says little of a loosely held atom.", "The carriers' medians are weighted by the heat that each mode carries, and that of the free path needn't be the product of the other two. These medians follow whichever modes still carry the heat, so more scattering can raise them.", "Branches are counted from the lowest at each wavevector.", "The phonons' mesh has 270 wavevectors, and a listed mode's share of the heat is that of all its equivalent wavevectors together. The modes nearest Γ also stand for the longer waves that the mesh misses, so their shares, and those of the lowest frequencies, depend on the mesh. The four-phonon rates are sampled at random, so the lifetime and share of a mode that is scattered mostly that way can be far off.", "Tunnelling between branches is in the conductivity, and is left out of the shares of the heat and of the medians.", "An element's sites are numbered in the order in which the structure lists them.", "Wavevectors q are in the reciprocal axes of the conventional cell.", "The values leave out spin–orbit coupling.", "The remaining notes are on the crystal's structure and ground state.", "The gap of a halide in r²SCAN is typically 25 to 35% too narrow, by our tests."], "caution": "Some of these results are doubtful; see the notes after them.", "structure": {"cell": {"a": 12.491, "b": 6.077, "c": 8.946, "beta": 97.6}, "sites": [["K", "2a", 0, 0, 0], ["K", "4i", 0.1553, 0, 0.4281], ["K", "4i", 0.2786, 0, 0.8421], ["Hf", "4i", 0.4268, 0, 0.2644], ["F", "2d", 0, 0.5, 0.5], ["F", "8j", 0.0505, 0.2834, 0.2532], ["F", "8j", 0.1322, 0.2968, 0.9106], ["F", "8j", 0.1713, 0.285, 0.6409]], "relaxed_in": "r²SCAN", "starting_structure": "a guess, made by putting other elements into another crystal's structure, and relaxing or resizing it with learned potentials"}, "values": {"conductivity_W_per_m_K": 0.96, "conductivity_by_axis_W_per_m_K": {"a": 0.83, "b": 0.96, "c": 1.1}, "principal_conductivities_W_per_m_K": [0.76, 0.96, 1.2], "isotopically_pure_conductivity_W_per_m_K": 0.96, "conductivity_in_100_nm_grains_W_per_m_K": 0.86, "conductivity_by_axis_within_one_100_nm_grain_W_per_m_K": {"a": 0.73, "b": 0.89, "c": 0.94}, "frequency_below_which_heat_is_carried_in_100_nm_grains_cm-1": {"50%": 39, "90%": 209}, "percent_of_heat_by_the_lowest_three_branches_in_100_nm_grains": 69, "lattice_thermal_diffusivity_mm2_per_s": 0.45, "isochoric_heat_capacity_MJ_per_m3_K": 2.16, "heat_carriers": {"median_free_path_nm": 10, "median_speed_km_per_s": 1.9, "median_lifetime_ps": 4.7, "percent_of_heat_capacity_that_carries_half_the_heat": 0.65}, "frequency_below_which_heat_is_carried_cm-1": {"50%": 36, "90%": 164}, "percent_of_heat_by_frequency_cm-1": {"0 to 50": 70, "50 to 100": 15, "100 to 150": 4, "150 to 200": 2, "200 to 250": 1, "250 to 300": 2, "300 to 350": 1, "350 to 400": 1, "over 400": 4}, "percent_of_heat_by_branch": {"1": 24, "2": 22, "3": 27, "4": 3, "5": 3, "6": 2, "7 to 60": 19}, "modes_that_carry_the_most_heat": [{"branch": 3, "at": "q = (0, 0, 1/5)", "equivalent_wavevectors": 2, "frequency_cm-1": 30, "speed_km_per_s": 4.0, "lifetime_ps": 12, "percent_of_heat": 4.7}, {"branch": 3, "at": "q = (1/3, 0, 0)", "equivalent_wavevectors": 2, "frequency_cm-1": 33, "speed_km_per_s": 3.5, "lifetime_ps": 12, "percent_of_heat": 4.6}, {"branch": 3, "at": "q = (0, 1/9, 0)", "equivalent_wavevectors": 2, "frequency_cm-1": 25, "speed_km_per_s": 3.7, "lifetime_ps": 13, "percent_of_heat": 3.5}, {"branch": 1, "at": "q = (0, 0, 1/5)", "equivalent_wavevectors": 2, "frequency_cm-1": 15, "speed_km_per_s": 2.1, "lifetime_ps": 27, "percent_of_heat": 3.1}, {"branch": 3, "at": "q = (1/3, 1/9, 0)", "equivalent_wavevectors": 4, "frequency_cm-1": 40, "speed_km_per_s": 3.2, "lifetime_ps": 6.0, "percent_of_heat": 3.0}, {"branch": 1, "at": "q = (0, 1/9, 1/5)", "equivalent_wavevectors": 4, "frequency_cm-1": 18, "speed_km_per_s": 1.9, "lifetime_ps": 20, "percent_of_heat": 2.9}, {"branch": 2, "at": "q = (1/3, 0, 0)", "equivalent_wavevectors": 2, "frequency_cm-1": 19, "speed_km_per_s": 2.3, "lifetime_ps": 15, "percent_of_heat": 2.5}, {"branch": 3, "at": "q = (0, 1/9, 1/5)", "equivalent_wavevectors": 4, "frequency_cm-1": 38, "speed_km_per_s": 3.6, "lifetime_ps": 3.5, "percent_of_heat": 1.9}], "heat_capacity_weighted_anharmonic_linewidth_percent_of_frequency": 6.9, "cubic_forces_at_classical_thermal_displacements_percent_of_harmonic": 21, "four_phonon_percent_of_heat_carrying_phonons_scattering": 16, "tunnelling_percent_of_conductivity": 33}, "ground_state": {"method": "r²SCAN", "program": "dft", "energy_above_hull_meV_per_atom": 1, "magnetic_order": "none"}, "notes_on_the_results": {"notes": ["The direction of the lowest principal value lies 24° from a.", "The conductivity would be 15% higher without four-phonon scattering, and unchanged in the relaxation-time approximation.", "Our own correction for the longest sound waves, which phono3py's mesh samples poorly, gives 12% of the conductivity.", "The grains' walls are taken to scatter every phonon. The conductivity in grains includes 0.31 W/(m K) of tunnelling, which was calculated again with the walls' scattering added to the modes' widths. The values by axis within one grain include tunnelling.", "Tunnelling isn't calculated again for the mean values without four-phonon scattering and with one isotope of each element, but is held at 0.31 W/(m K).", "By the fitted force constants, the lowest optical mode at Γ is 57 cm⁻¹, with 74% of its kinetic energy on F (29% on F1 and 28% on F4) and 23% on K (23% on K2); and the lowest mode of the waves that double the cell, at q = (0, 0, 1/2), is 33 cm⁻¹, moving the atoms mostly along a, with 37% of its kinetic energy on Hf, 32% on K (15% on K3 and 10% on K1) and 31% on F (16% on F3). Under 40 cm⁻¹ the fit can be off by tens of cm⁻¹, and can hide a weak instability. A mode can be low because its atoms are heavy, so these shares needn't show which atom is held most loosely.", "At 300 K its phonons are strongly damped. Heat then also shifts their frequencies, which is left out, and can change the value by a third or more.", "A separate calculation of its harmonic spectrum, by frozen waves, found no imaginary mode at its own wavevectors."]}, "run_times": {"this_property": ["Drawing of randomly displaced supercells: 2 s on 4 vCPUs (Intel Xeon).", "r²SCAN single point, 60 runs: from 7 s (100 atoms, 2 k-points) to 65 s (100 atoms, 6 k-points) on 16 vCPUs, summing to 21 min.", "r²SCAN single point, 14 runs: from 27 s (60 atoms, 4 k-points) to 38 s (80 atoms, 2 k-points) on 4 vCPUs (Intel Xeon), summing to 7.5 min.", "r²SCAN DFPT permittivity and Born charges with their ground state (20 atoms, 30 k-points, further k-points of its own for the field's response): 15 s on 16 vCPUs (Intel Xeon).", "phono3py and FourPhonon, phonon Boltzmann transport with three-phonon scattering and randomly sampled four-phonon processes, after a fit of force constants to given forces (20 atoms, 270 three-phonon q-points): 5.0 min on 16 vCPUs (AMD EPYC).", "Together these used 7.5 vCPU-hours."]}}